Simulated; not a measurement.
{"formula": "Au4Zn2Sn3", "space_group": "C2/m", "property": "relaxed structure and formation energy", "method": {"name": "r²SCAN", "program": "dft", "known_error": "On alloys and other crystals with few anions or none in our tests, it missed measured formation enthalpies by 0.05 eV per atom and volumes by 1.5% on average. Its competing phases and elements may have used any of our builds. Put on one zero, their energies agreed within 0.13 meV per atom in nine of ten, but about one magnetic run in fifty ended in another state."}, "notes": ["A learned potential took the relaxation's first steps, and DFT finished it. No distortion of lower symmetry was looked for, except any that an order of spins or orbitals brings, so the crystal may be unstable against one.", "The values with spin–orbit coupling rest on a further run, with no atom moved. All the others leave it out.", "The hull is built from a list of measured and predicted phases of these elements, in the same method. Most of those were relaxed by a learned potential and then loosely by DFT, which in a few left the potential's cell as it was.", "In our tests the cohesive energies of 22 transition metals missed by 0.4 eV per atom on average, and a compound carries its elements' errors in proportion.", "The states at the Fermi level are averaged over about 0.1 eV.", "A label such as Au1 counts that element's sites, in the structure's order.", "The formation energy is relative to fcc Au, hcp Zn and grey Sn.", "Our list of phases has no other structure of this formula, so none was compared.", "r²SCAN puts grey tin, the reference for Sn, about 0.1 eV per atom too far below white tin, the metal (against the real difference in Mehl et al., arXiv:2010.07168). So a metal's formation energy can be about 0.1 eV too high for each Sn atom, as our fit to measured intermetallics also finds, with a wide scatter. That changes its energy above the hull only where elemental Sn is a competing phase."], "values": {"formation_energy_eV_per_atom": -0.063, "energy_above_hull_meV_per_atom": 104, "cohesive_energy_eV_per_atom": 3.0, "band_gap_eV": 0.0, "states_at_fermi_level_per_eV_per_atom": 0.33, "unenhanced_sommerfeld_coefficient_mJ_per_K2_per_mol_of_atoms": 0.79, "density_g_per_cm3": 11.24, "volume_Å3_per_atom": 20.92, "magnetic_order": "none", "formation_energy_with_spin_orbit_eV_per_atom": -0.067, "band_gap_with_spin_orbit_eV": 0.0, "states_at_fermi_level_with_spin_orbit_per_eV_per_atom": 0.34, "dimensions_of_bonding": 3, "is_polar": false, "nearest_neighbours_Å": {"Au–Zn": 2.6, "Au–Sn": 2.79}, "neighbours": {"Au1": "2 Zn at 2.64 Å, 5 Sn (2 at 2.82, 1 at 2.86 and 2 at 3.24 Å) and 2 Au at 2.84 and 2.91 Å", "Au2": "3 Zn (1 at 2.60 and 2 at 2.69 Å), 3 Sn (1 at 2.79 and 2 at 2.95 Å) and 3 Au (1 at 2.91 and 2 at 3.07 Å)", "Zn": "5 Au (1 at 2.60, 2 at 2.64 and 2 at 2.69 Å) and 3 Sn (1 at 2.90 and 2 at 3.22 Å)", "Sn1": "4 Au at 2.95 Å and 4 Zn at 3.22 Å", "Sn2": "6 Au (4 at 2.79 to 2.86 and 2 at 3.24 Å) and 1 Zn at 2.90 Å"}, "shortest_distances_of_other_pairs_Å": {"Sn–Sn": 3.57}, "lowest_mixture_of_other_formulas": [{"formula": "Au2Sn3", "space_group": "Pnma", "share_of_atoms": 0.556, "formation_energy_eV_per_atom": -0.115, "structure_is_from": "our own calculations"}, {"formula": "AuZn", "space_group": "P2_13", "share_of_atoms": 0.444, "formation_energy_eV_per_atom": -0.232, "structure_is_by_analogy": true}], "energy_above_that_mixture_meV_per_atom": 104}, "structure": {"cell": {"a": 10.808, "b": 4.024, "c": 8.842, "beta": 101.68}, "sites": [["Au", "4i", 0.1175, 0, 0.6063], ["Au", "4i", 0.301, 0, 0.8964], ["Zn", "4i", 0.3616, 0, 0.1965], ["Sn", "2a", 0, 0, 0], ["Sn", "4i", 0.3841, 0, 0.618]], "relaxed_in": "r²SCAN", "before_relaxation": {"source": "a calculated one from the Alexandria database", "space_group": "C2/m", "cell": {"a": 10.857, "b": 4.085, "c": 8.955, "beta": 101.33}, "sites": [["Au", "4i", 0.1141, 0, 0.6098], ["Au", "4i", 0.3004, 0, 0.8953], ["Zn", "4i", 0.362, 0, 0.1954], ["Sn", "2a", 0, 0, 0], ["Sn", "4i", 0.3835, 0, 0.6154]]}}, "notes_on_the_results": {"notes": ["The AuZn in the mixture lies 10 meV per atom below a measured form, which is in space group Pm-3m (COD 1510322).", "No lower state came from starting with parallel spins."]}, "run_times": {"relaxation_and_ground_state": ["The learned potential PET-MAD, first guess at the structure, which DFT may not use (9 atoms): 15 s on 4 vCPUs (AMD EPYC).", "r²SCAN single point, 2 runs (9 atoms): 8 s (200 k-points, light settings) and 13 s (60 k-points, spin-polarised) on 4 vCPUs.", "r²SCAN single point, 3 runs (9 atoms): from 9 s (200 k-points, spin-polarised, light settings) to 23 s (480 k-points) on 16 vCPUs (Intel Xeon), summing to 46 s.", "r²SCAN relaxation, 2 runs (9 atoms): 25 s (200 k-points, 7 steps) and 26 s (480 k-points, 5 steps) on 16 vCPUs (Intel Xeon).", "r²SCAN single point with band energies (9 atoms, 240 k-points, bands at 353 k-points): 25 s on 16 vCPUs (Intel Xeon).", "r²SCAN single point with density of states (9 atoms, 98 k-points, 784-point k-mesh for the density of states): 24 s on 16 vCPUs (Intel Xeon).", "r²SCAN+SOC single point with density of states (9 atoms, 98 k-points, 784-point k-mesh for the density of states): 1.9 min on 16 vCPUs (AMD EPYC).", "Together these used 72 vCPU-minutes."]}}